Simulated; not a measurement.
{"formula": "Pt3ZnAl2", "space_group": "P4/mmm", "property": "plasma frequency and Fermi velocity", "method": {"name": "r²SCAN", "program": "The DFT code and BoltzTraP2 26.3.1", "known_error": "In our tests on 28 metals, its plasma frequencies missed the measured ones by 13% in the median and were mostly too high, most of all in the magnets Fe and FeSn, at 1.7 and 2.6 times the measured."}, "notes": ["BoltzTraP2 interpolated the bands from 540 irreducible k-points. The sums over the Fermi surface are at 300 K, without spin–orbit coupling. The plasma frequency is Drude's, unscreened. All electrons are taken to have one mean free path λ, which isn't calculated. Correlations that make electrons heavier are left out."], "structure": {"cell": {"a": 2.852, "c": 10.553}, "sites": [["Pt", "1a", 0, 0, 0], ["Pt", "2g", 0, 0, 0.3249], ["Zn", "1d", 0.5, 0.5, 0.5], ["Al", "2h", 0.5, 0.5, 0.1677]], "relaxed_in": "r²SCAN", "starting_structure": "a calculated one from the Alexandria database"}, "values": {"plasma_frequency_eV": 6.86, "rms_fermi_velocity_1e5_m_per_s": 8.35, "resistivity_times_mean_free_path_1e-16_ohm_m2": 10.8, "lowest_plasma_frequency_eV": 5.54, "highest_plasma_frequency_eV": 8.93, "resistivity_times_mean_free_path_along_best_axis_1e-16_ohm_m2": 7.64, "resistivity_times_mean_free_path_along_worst_axis_1e-16_ohm_m2": 13.7}, "ground_state": {"method": "r²SCAN", "program": "dft", "energy_above_hull_meV_per_atom": 61, "magnetic_order": "none"}, "notes_on_the_results": {"notes": ["The plasma frequency is 5.54 eV in the ab plane and 8.93 along c, with a root mean square of 6.86. On their own k-mesh, these sums have 0.37 states per eV and atom at the Fermi level.", "The resistivity times λ is 13.7 × 10⁻¹⁶ Ω m² in the ab plane and 7.64 along c, with a harmonic mean of 10.8."]}, "run_times": {"this_property": ["r²SCAN single point with band energies, 4 runs (6 atoms, 512 k-points): from 12 s (bands at 225 k-points) to 26 s (bands at 320 k-points) on 4 vCPUs (AMD EPYC), summing to 79 s.", "r²SCAN single point with band energies (6 atoms, 512 k-points, bands at 540 k-points): 8 s on 16 vCPUs (AMD EPYC).", "BoltzTraP2, band interpolation and Boltzmann transport, 3 runs (6 atoms, 5 bands): from 8 s (90 irreducible k-points) to 14 s (540 irreducible k-points) on 4 vCPUs (AMD EPYC), summing to 34 s.", "Together these used 9.7 vCPU-minutes."]}}